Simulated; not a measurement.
{"formula": "SrMnO4", "space_group": "P2_1/c", "property": "magnetocrystalline anisotropy and orbital moments", "method": {"name": "r²SCAN with spin–orbit coupling, by second variation with a local stand-in for r²SCAN's exchange–correlation kernel in the spins' response", "program": "dft", "known_error": "On insulators with first-row d³ or high-spin d⁵ ions in our tests, it missed the measured anisotropy by up to 0.35 meV per magnetic atom."}, "notes": ["These values belong to the calculated collinear order, which may well not be the real one, and another order would have others.", "The finest k-mesh has 1,008 points, with 187 empty bands and a smearing of 0.1 eV.", "The remaining notes are on the crystal's structure and ground state.", "In our tests on oxides, the gap in r²SCAN with a U missed measured ones by 0.5 eV on average, and was about as often too wide as too narrow.", "r²SCAN+U can choose the wrong magnetic order, or give one to a crystal that really has none."], "caution": "Some of these results are doubtful; see the notes after them.", "structure": {"cell": {"a": 6.722, "b": 7.374, "c": 8.569, "beta": 126.45}, "sites": [["Sr", "4e", 0.1721, 0.1577, 0.2729], ["Mn", "4e", 0.3101, 0.6651, 0.1975], ["O", "4e", 0.1143, 0.664, 0.6195], ["O", "4e", 0.2042, -0.0041, 0.7618], ["O", "4e", 0.3268, 0.6038, 0.0225], ["O", "4e", 0.4085, 0.2187, 0.1215]], "relaxed_in": "r²SCAN+U (U = 1.7 eV on Mn)", "starting_structure": "a guess, made by putting other elements into another crystal's structure, and relaxing or resizing it with learned potentials"}, "values": {"anisotropy_constant_MJ_per_m3": null}, "ground_state": {"method": "r²SCAN+U", "program": "dft", "energy_above_hull_meV_per_atom": 110, "magnetic_order": "ferromagnetic", "kind_of_order_is_decided_in_this_method": false}, "notes_on_the_results": {"notes": ["None of the figures below is given as a value, since r²SCAN loses the gap that the crystal has in its ground state.", "Spin–orbit coupling is added to the collinear state by second variation. In r²SCAN the spin moments within atomic spheres are Mn 0.78 μB. This calculation leaves out the U, so its moments and gap differ from the ground state's. The net spin moment gives μ₀M = 0.14 T.", "The easiest direction comes out as [1 0 0.05]. Spins along b cost 0.0058 meV per magnetic atom more, and along [0.70 0 1], the hardest, 0.0269. The barrier between the first two is K = 0.0109 MJ/m³, to within about 0.0013 from the k-points and their smearing.", "Orbital moments within atomic spheres, in second variation, with the spins along [1 0 0.05] and then along b, and positive where parallel to the atom's spin: Mn −0.008 and −0.010 μB.", "The remaining notes are on the crystal's structure and ground state.", "The magnetic order is undecided, since the lowest states are too close to rank with confidence.", "The gap depends on the order: in r²SCAN+U and on the same k-points, another state, with opposed spins and no net moment, has a gap that is 0.25 eV wider."]}, "run_times": {"this_property": ["r²SCAN single point with force-theorem magnetic anisotropy, 3 runs (24 atoms, spin-polarised): from 61 s (40 k-points) to 7.1 min (126 k-points, 1,008-point k-mesh for the non-self-consistent bands) on 16 vCPUs (AMD EPYC), summing to 11 min.", "pymatgen, Ewald sums of magnetic dipoles: 1 s on 4 vCPUs (AMD EPYC).", "Together these used 2.9 vCPU-hours."]}}